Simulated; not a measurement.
{"formula": "TlBS3", "space_group": "P2_1/c", "property": "phonon spectrum", "method": {"name": "harmonic phonons by finite displacements in r²SCAN", "program": "The DFT code for the forces and phonopy 4.13 for the interpolation, with our own scripts for the force constants and sums", "known_error": "In our tests of r²SCAN on insulators without moments, the highest optical frequency at Γ, without any longitudinal shift, was typically 1.3% from the measured one (91 crystals) and the entropy at 298 K 1.2% (62), with nine in ten within about 6 and 4%, but one soft polar mode was 30% too low."}, "notes": ["The force constants are from frozen waves at 8 distinct wavevectors, on a superlattice that is at least 11 Å across.", "The LO–TO splitting is from Born charges and ε∞ found by perturbation theory with r²SCAN.", "The optical frequencies at Γ are without the shift of the longitudinal modes.", "The sums over the modes are given whether or not the crystal survives to each temperature, and leave out anharmonicity and thermal expansion.", "An instability between the calculated wavevectors could be missed, as could a weak one to a uniform strain.", "The Debye temperature is that of a Debye spectrum with the same mean frequency, and can lie far from the usual one, which rests on the sound waves.", "The dispersion's lines are in the reciprocal axes of the conventional cell, and run from Γ up to the wave that doubles the primitive cell. A point with * is interpolated, which is least sure for the lowest branches, and can make a real mode imaginary. At ζ = 0 the longitudinal modes have their shift for that direction.", "Wavevectors q are in the reciprocal axes of the conventional cell.", "The vibrations are calculated without spin–orbit coupling, which can shift them with such heavy atoms.", "The remaining notes are on the crystal's structure and ground state.", "The gap in r²SCAN is typically 20 to 30% too narrow, by our tests.", "With spin–orbit coupling a gap in r²SCAN is usually too narrow, so it needn't be nearer the real one than the gap without."], "values": {"has_imaginary_modes": false, "highest_frequency_cm-1": 750, "optical_frequencies_at_gamma_cm-1": [23, 25, 25, 28, 28, 33, 35, 38, 42, 44, 51, 53, 57, 62, 66, 72, 100, 132, 134, 141, 142, 178, 188, 224, 226, 233, 237, 246, 247, 253, 261, 267, 268, 329, 329, 342, 343, 386, 389, 402, 402, 487, 487, 500, 501, 600, 601, 621, 621, 635, 635, 674, 679, 735, 736, 744, 746], "highest_longitudinal_frequency_at_gamma_cm-1": 749, "frequencies_at_zone_boundary_cm-1": {"q = (0, 1/2, 0)": [16, 16, 18, 18, 25, 25, 32, 32, 32, 32, 40, 40, 51, 51, 58, 58, 63, 63, 97, 97, 133, 133, 142, 142, 183, 183, 226, 226, 235, 235, 246, 246, 258, 258, 268, 268, 329, 329, 343, 343, 387, 387, 402, 402, 487, 487, 501, 501, 601, 601, 621, 621, 635, 635, 679, 679, 736, 736, 746, 746], "q = (1/2, 0, 0)": [17, 22, 22, 25, 27, 30, 30, 33, 34, 36, 44, 50, 50, 54, 56, 62, 69, 79, 90, 90, 131, 131, 144, 147, 181, 188, 229, 229, 236, 241, 247, 251, 254, 255, 269, 271, 328, 329, 343, 345, 383, 386, 401, 402, 487, 488, 500, 501, 603, 603, 620, 620, 636, 637, 669, 674, 736, 744, 745, 750], "q = (1/2, 1/2, 0)": [19, 19, 26, 26, 29, 29, 31, 31, 32, 32, 49, 49, 53, 53, 55, 55, 71, 71, 94, 94, 130, 130, 146, 146, 184, 184, 229, 229, 238, 238, 249, 249, 255, 255, 270, 270, 329, 329, 344, 344, 384, 384, 402, 402, 488, 488, 501, 501, 603, 603, 620, 620, 636, 636, 672, 672, 740, 740, 748, 748], "q = (0, 0, 1/2)": [22, 22, 26, 26, 28, 28, 29, 29, 37, 37, 38, 38, 60, 60, 70, 70, 93, 93, 101, 101, 127, 127, 130, 130, 196, 196, 199, 199, 247, 247, 247, 247, 280, 280, 282, 282, 330, 330, 332, 332, 386, 386, 386, 386, 494, 494, 494, 494, 613, 613, 614, 614, 674, 674, 677, 677, 734, 734, 742, 742], "q = (1/2, 0, 1/2)": [22, 22, 27, 27, 29, 29, 34, 34, 38, 38, 42, 42, 69, 69, 74, 74, 100, 100, 104, 104, 128, 128, 130, 130, 199, 199, 201, 201, 250, 250, 251, 251, 277, 277, 282, 282, 332, 332, 333, 333, 383, 383, 384, 384, 494, 494, 495, 495, 613, 613, 614, 614, 675, 675, 678, 678, 734, 734, 736, 736], "q = (0, 1/2, 1/2)": [22, 22, 26, 26, 27, 27, 29, 29, 36, 36, 38, 38, 60, 60, 71, 71, 93, 93, 101, 101, 128, 128, 130, 130, 198, 198, 198, 198, 247, 247, 247, 247, 281, 281, 282, 282, 330, 330, 332, 332, 386, 386, 387, 387, 494, 494, 495, 495, 613, 613, 614, 614, 675, 675, 676, 676, 734, 734, 742, 742], "q = (1/2, 1/2, 1/2)": [22, 22, 27, 27, 29, 29, 32, 32, 40, 40, 42, 42, 71, 71, 73, 73, 99, 99, 103, 103, 125, 125, 132, 132, 199, 199, 201, 201, 249, 249, 253, 253, 278, 278, 282, 282, 332, 332, 332, 332, 383, 383, 384, 384, 494, 494, 495, 495, 613, 613, 614, 614, 674, 674, 679, 679, 735, 735, 735, 735]}, "dispersion_cm-1": {"(ζ, 0, 0)": {"ζ = 0": [0, 0, 0, 23, 25, 25, 28, 28, 33, 35, 38, 42, 48, 53, 54, 62, 66, 72, 94, 100, 132, 134, 141, 142, 178, 188, 224, 226, 234, 237, 247, 247, 253, 261, 267, 268, 329, 329, 342, 343, 386, 389, 402, 402, 487, 488, 500, 501, 600, 601, 621, 621, 635, 637, 674, 679, 735, 744, 745, 746], "ζ = 1/4*": [13, 16, 22, 26, 26, 28, 32, 32, 33, 35, 35, 47, 50, 52, 55, 61, 72, 76, 89, 93, 131, 133, 143, 145, 179, 188, 226, 228, 235, 240, 246, 249, 253, 258, 268, 270, 329, 329, 342, 344, 385, 387, 401, 402, 487, 488, 500, 501, 601, 602, 620, 621, 636, 637, 671, 676, 736, 744, 745, 748], "ζ = 1/2": [17, 22, 22, 25, 27, 30, 30, 33, 34, 36, 44, 50, 50, 54, 56, 62, 69, 79, 90, 90, 131, 131, 144, 147, 181, 188, 229, 229, 236, 241, 247, 251, 254, 255, 269, 271, 328, 329, 343, 345, 383, 386, 401, 402, 487, 488, 500, 501, 603, 603, 620, 620, 636, 637, 669, 674, 736, 744, 745, 750]}, "(0, ζ, 0)": {"ζ = 0": [0, 0, 0, 24, 25, 25, 28, 29, 33, 35, 38, 44, 51, 53, 57, 58, 62, 66, 94, 100, 131, 134, 141, 142, 178, 188, 225, 226, 233, 237, 246, 247, 255, 261, 268, 268, 329, 329, 342, 343, 386, 389, 402, 402, 487, 487, 500, 501, 600, 601, 621, 621, 635, 635, 679, 679, 735, 736, 744, 746], "ζ = 1/4*": [9, 10, 16, 23, 24, 25, 28, 30, 33, 36, 36, 44, 52, 52, 56, 59, 63, 64, 95, 99, 132, 134, 141, 142, 179, 187, 225, 226, 233, 236, 246, 247, 256, 260, 268, 268, 329, 329, 342, 343, 386, 388, 402, 402, 487, 487, 500, 501, 600, 601, 621, 621, 635, 635, 679, 679, 735, 736, 745, 746], "ζ = 1/2": [16, 16, 18, 18, 25, 25, 32, 32, 32, 32, 40, 40, 51, 51, 58, 58, 63, 63, 97, 97, 133, 133, 142, 142, 183, 183, 226, 226, 235, 235, 246, 246, 258, 258, 268, 268, 329, 329, 343, 343, 387, 387, 402, 402, 487, 487, 501, 501, 601, 601, 621, 621, 635, 635, 679, 679, 736, 736, 746, 746]}, "(0, 0, ζ)": {"ζ = 0": [0, 0, 0, 23, 25, 25, 28, 28, 33, 35, 38, 42, 44, 53, 57, 62, 66, 72, 73, 100, 133, 134, 141, 142, 178, 188, 224, 226, 233, 237, 247, 247, 253, 261, 267, 268, 329, 329, 342, 343, 386, 389, 402, 402, 487, 487, 500, 501, 600, 601, 621, 624, 635, 647, 674, 679, 735, 744, 746, 746], "ζ = 1/4*": [19, 20, 21, 25, 27, 28, 29, 31, 34, 39, 39, 44, 49, 59, 67, 74, 86, 92, 94, 101, 123, 129, 137, 138, 165, 173, 225, 228, 240, 242, 249, 249, 262, 265, 272, 277, 326, 326, 341, 342, 385, 387, 395, 396, 489, 490, 498, 499, 603, 604, 621, 624, 650, 657, 679, 682, 735, 739, 744, 745], "ζ = 1/2": [22, 22, 26, 26, 28, 28, 29, 29, 37, 37, 38, 38, 60, 60, 70, 70, 93, 93, 101, 101, 127, 127, 130, 130, 196, 196, 199, 199, 247, 247, 247, 247, 280, 280, 282, 282, 330, 330, 332, 332, 386, 386, 386, 386, 494, 494, 494, 494, 613, 613, 614, 614, 674, 674, 677, 677, 734, 734, 742, 742]}}, "density_of_states": {"bin_width_cm-1": 40, "percent_of_modes": [17, 10, 6, 6, 3, 4, 12, 1, 7, 6, 1, 0, 7, 0, 0, 7, 5, 1, 7]}, "mean_frequency_cm-1": 289, "mean_frequency_by_element_cm-1": {"Tl": 34, "B": 610, "S": 267}, "debye_temperature_of_the_mean_frequency_K": 554, "widest_gap_cm-1": 99, "branch_groups": [{"branches": 20, "range_cm-1": [0, 106], "kinetic_energy_percent": {"Tl": 60, "S": 38}}, {"branches": 4, "range_cm-1": [115, 147], "kinetic_energy_percent": {"S": 95}}, {"branches": 12, "range_cm-1": [163, 284], "kinetic_energy_percent": {"S": 95}}, {"branches": 4, "range_cm-1": [325, 345], "kinetic_energy_percent": {"S": 94}}, {"branches": 4, "range_cm-1": [382, 402], "kinetic_energy_percent": {"S": 99}}, {"branches": 4, "range_cm-1": [487, 501], "kinetic_energy_percent": {"S": 100}}, {"branches": 4, "range_cm-1": [600, 626], "kinetic_energy_percent": {"B": 85, "S": 15}}, {"branches": 4, "range_cm-1": [635, 683], "kinetic_energy_percent": {"B": 85, "S": 15}}, {"branches": 4, "range_cm-1": [732, 750], "kinetic_energy_percent": {"B": 90}}], "zero_point_energy_meV_per_atom": 53.7, "vibrational_free_energy_meV_per_atom": {"50 K": 52, "100 K": 46, "200 K": 26, "298 K": -3, "600 K": -129, "1000 K": -352}, "vibrational_entropy_J_per_K_mol_atoms": {"50 K": 7.6, "100 K": 14.3, "200 K": 24.3, "298 K": 31.8, "600 K": 47.2, "1000 K": 59.5}, "isochoric_heat_capacity_J_per_K_mol_atoms": {"50 K": 7.8, "100 K": 11.8, "200 K": 17.2, "298 K": 20.2, "600 K": 23.4, "1000 K": 24.4}, "isochoric_specific_heat_at_298_K_J_per_g_K": 0.325, "mean_on_site_force_constant_N_per_m": {"Tl": 17, "B": 257, "S": 182}, "rms_displacement_along_one_axis_at_298_K_Å": {"Tl": 0.214, "B": 0.124, "S": 0.141}, "rms_displacement_along_one_axis_at_0_K_Å": {"Tl": 0.053, "B": 0.061, "S": 0.058}, "rms_displacement_by_axis_at_298_K_Å": {"Tl": {"a": 0.214, "b": 0.224, "c": 0.203}, "B": {"a": 0.129, "b": 0.132, "c": 0.103}, "S": {"a": 0.147, "b": 0.147, "c": 0.124}}}, "structure": {"cell": {"a": 6.954, "b": 11.937, "c": 5.796, "beta": 113.43}, "sites": [["Tl", "4e", 0.2485, 0.087, 0.2737], ["B", "4e", 0.1997, 0.7298, 0.1416], ["S", "4e", 0.0347, 0.6967, 0.7973], ["S", "4e", 0.31, 0.5962, 0.3299], ["S", "4e", 0.4441, 0.6816, 0.6694]], "relaxed_in": "r²SCAN", "starting_structure": "a measured one from the Crystallography Open Database"}, "ground_state": {"method": "r²SCAN", "program": "dft", "energy_above_hull_meV_per_atom": 8, "magnetic_order": "none"}, "notes_on_the_results": {"notes": ["The zone's boundary is listed only where a wave doubles the cell. The softest mode there has 76% of its kinetic energy on Tl and 21% on S. Tl moves furthest."]}, "run_times": {"this_property": ["r²SCAN single point, 139 runs: from 9 s (20 atoms, 64 k-points) to 39 s (40 atoms, 32 k-points) on 16 vCPUs (AMD EPYC), summing to 54 min.", "r²SCAN DFPT permittivity and Born charges with their ground state (20 atoms, 40 k-points, further k-points of its own for the field's response): 30 s on 16 vCPUs (AMD EPYC).", "phonopy, phonon spectrum and thermal properties from given force constants (20 atoms): 4 s on 4 vCPUs (AMD EPYC).", "phonopy, phonon density of states from given force constants (20 atoms): 2 s on 4 vCPUs (AMD EPYC).", "phonopy, phonon dispersion from given force constants (20 atoms): 2 s on 4 vCPUs (AMD EPYC).", "Together these used 15 vCPU-hours."]}}